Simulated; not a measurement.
{"formula": "SrAuSb", "space_group": "P6_3/mmc", "property": "orbital make-up of the electronic states", "method": {"name": "r²SCAN+rVV10, with Löwdin's projections of the states", "program": "our DFT code", "known_error": "In our tests on 61 crystals, our DFT code and VASP agreed within 0.05 eV on a centre and 1 point on a share nine times in ten, but another choice of orbitals often changes a share by 10 to 60% of itself, and typically moves a centre by 0.1 eV, or by 0.3 for an early metal's d and 0.7 for a metal's p."}, "notes": ["Our DFT code projects the states on free atoms' orbitals, made orthogonal by Löwdin's method, and our own script averages over energy, so counts and shares are approximate.", "A shell's centre is the mean energy of the middle 80% of its filled states, over all its element's atoms, and its marks are the means around their 10% and 90% points. Its count includes its share of the bonds, so a formally empty shell has one too.", "Energies are from the Fermi level, and states are counted down to −12 eV, or −17 for Sb 5s and Sb 5p. A shell may have gaps between its marks, so its centre is a mean and needn't be a level. Weight in a distant band can pull a mark far out, and the centre too.", "Densities of states are of both spins, and are converged to about 5%, except beside narrow peaks and in dips. Those at the Fermi level are averaged over about 0.1 eV, so beside a steep edge they take in its tail.", "The rest of the states lies in shells that aren't named, such as most elements' outer s, or in no orbital, as between the atoms. Most metals' empty p shells aren't projected on, so their neighbours' counts and shares take in part of that weight.", "The empty d shell of Sr is projected on for the shares, and not for the counts.", "The d shell of Sr is wide enough to take in part of the neighbours' states, so its weight at the Fermi level can be too high.", "These states are calculated without spin–orbit coupling, which would split Au 5d and Sb 5p."], "caution": "The crystal's structure or ground state is in some doubt; see the notes after the results.", "values": {"filled_shells": {"Au 5d": {"electrons_per_atom": 9.8, "centre_eV": -5.34, "lower_mark_eV": -6.3, "upper_mark_eV": -4.1}, "Sb 5s": {"electrons_per_atom": 1.7, "centre_eV": -10.12, "lower_mark_eV": -10.9, "upper_mark_eV": -5.0}, "Sb 5p": {"electrons_per_atom": 4.4, "centre_eV": -3.18, "lower_mark_eV": -6.4, "upper_mark_eV": -1.4}}, "states_at_the_fermi_level_per_eV_per_atom": 0.028, "mean_states_per_eV_per_atom_in_ranges_from_the_fermi_level": {"−1.5 to 0 eV": 0.16, "−0.3 to 0 eV": 0.027, "0 to 0.3 eV": 0.045, "0 to 1.5 eV": 0.43}, "shares_at_the_fermi_level_percent": {"Sb 5p": 50, "Au 5d": 13, "Sr 4d": 13, "Sb 5s": 7, "the rest": 17}, "states_at_the_fermi_level_per_eV_per_atom_of_its_element": {"Sr 4d": 0.011, "Au 5d": 0.011, "Sb 5s": 0.006, "Sb 5p": 0.042}}, "structure": {"cell": {"a": 4.7, "c": 8.68}, "sites": [["Sr", "2a", 0, 0, 0], ["Au", "2c", "1/3", "2/3", 0.25], ["Sb", "2d", "1/3", "2/3", 0.75]], "relaxed_in": "r²SCAN+rVV10", "starting_structure": "a calculated one from the Open Quantum Materials Database"}, "ground_state": {"method": "r²SCAN+rVV10", "program": "our DFT code", "energy_above_hull_meV_per_atom": 0, "magnetic_order": "none"}, "notes_on_the_results": {"notes": ["Within 1.5 eV of the Fermi level the density of states, per eV and atom and averaged over about 0.1 eV, is highest (1.29) at the lower end of that range. Within 1.5 eV of the Fermi level it is lowest (0.013) at +0.05 eV.", "The remaining notes are on the crystal's structure and ground state.", "The crystal's relaxation began in space group P6_3mc with 6 atoms in the primitive cell, and ended within 0.03 Å of the higher symmetry of space group P6_3/mmc.", "Learned potentials relaxed some other structures of this formula and put them higher, and DFT didn't calculate them, so one may still be lower."]}, "run_times": {"this_property": ["Our DFT code, r²SCAN+rVV10 single point with density of states, 2 runs (6 atoms, 324 k-points, 2,048-point k-mesh for the density of states): 12 to 15 s each on 16 vCPUs (AMD EPYC).", "Of these, the runs added for the analysis of the shells (methods run: r²SCAN+rVV10) used 3.2 vCPU-minutes.", "Of these, the runs added for the analysis of the Fermi level (methods run: r²SCAN+rVV10) used 4.0 vCPU-minutes.", "A calculation may also rest on runs that weren't added for it."]}}